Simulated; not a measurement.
{"formula": "CsCO", "space_group": "I4/mmm", "property": "spin–orbit splittings at the band edges", "method": {"name": "r²SCAN with spin–orbit coupling", "program": "dft", "known_error": "In our tests on 11 semiconductors with no atom heavier than tellurium, r²SCAN's split-off energies were typically 5% under the measured ones (in Carrier and Wei, arXiv:cond-mat/0403409), while its gaps are usually too narrow, and its spin splittings have had only one test against measurement (Sakano et al., arXiv:1205.3005)."}, "notes": ["The bands, and so the gap, were made self-consistent with spin–orbit coupling, with no atom moved.", "The crystal has an inversion, which with time reversal keeps every level twofold, so no band's spins are split.", "Coordinates of k are in the reciprocal axes of the conventional cell.", "The remaining notes are on the crystal's structure and ground state.", "The gap in r²SCAN is typically 20 to 30% too narrow, by our tests."], "values": {"r²SCAN_gap_without_the_coupling_eV": 2.98, "r²SCAN_gap_with_the_coupling_eV": 2.98, "valence_top_at": "near k = (0.33, 0, 0)", "conduction_bottom_at": "Γ", "valence_spin_splitting_meV": 0, "valence_spin_splitting_coefficient_α_eV_Å": 0, "conduction_spin_splitting_meV": 0, "conduction_spin_splitting_coefficient_α_eV_Å": 0}, "structure": {"cell": {"a": 4.371, "c": 13.509}, "sites": [["Cs", "4e", 0, 0, 0.1383], ["C", "4e", 0, 0, 0.4543], ["O", "4e", 0, 0, 0.3586]], "relaxed_in": "r²SCAN", "starting_structure": "a calculated one from the Materials Cloud three-dimensional crystals database, as copied in the data set Massive Atomic Diversity"}, "ground_state": {"method": "r²SCAN", "program": "dft", "energy_above_hull_meV_per_atom": 338, "magnetic_order": "none"}, "notes_on_the_results": {"notes": ["Without the coupling, neither edge is a threefold level that lies clear of the other bands, so no split-off energy is given."]}, "run_times": {"this_property": ["r²SCAN+SOC single point with band energies (6 atoms, 64 k-points, with a search for the band edges over many further k-points): 8 s on 16 vCPUs (AMD EPYC)."]}}